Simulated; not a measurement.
{"formula": "LaGa6", "space_group": "P4/nbm", "property": "Seebeck coefficient against doping and temperature", "of": {"carriers": "electrons"}, "method": {"name": "Boltzmann equation at a constant relaxation time, on r²SCAN's bands with spin–orbit coupling", "program": "The DFT code and BoltzTraP2 26.3.1", "known_error": "In our tests on six undoped semimetals at 300 K, it had the wrong sign in four, and missed the measured coefficients by 9 to 177 μV/K. In later tests with the DFT code on ScAs and WSi₂, whose bands overlap by over 1 eV, it had the right signs, and missed their small coefficients by up to 7 μV/K. Our only test on a doped crystal whose bands overlap by over 0.1 eV in r²SCAN was Cu₃SbSe₄, which is really a semiconductor, and there it missed measured coefficients by up to 340 μV/K."}, "notes": ["Each mass is that of one parabolic band with as many electrons and the same conductivity or Seebeck coefficient. Those are of the electrons alone, and count the undoped crystal's own among them.", "The values without an axis are for grains of all orientations side by side.", "While one sign of carrier conducts, the coefficient depends on how the relaxation time changes with energy, and not on its length. The second set of values has scattering in proportion to the density of states, which in doped crystals missed measurements by more, nearly always falling short, and sometimes had the wrong sign. Among undoped semimetals it had the measured sign in CoSi, NbP, NbAs, TaAs and ScAs, but on r²SCAN's bands not in Fe₂VAl.", "Doping only moves the Fermi level in the static crystal's bands, which is crude at 10²¹ per cm³. Phonon drag and polarons are left out, and whether the crystal can be so doped or so heated isn't calculated.", "The remaining notes are on the crystal's structure and ground state.", "A real form can lie above another if it is made at high pressure or temperature. DFT can also misrank two forms, as r²SCAN puts rutile above anatase, and hcp Co above bcc."], "caution": "Some of these results are doubtful; see the notes after them.", "structure": {"origin_choice": 2, "cell": {"a": 6.084, "c": 7.687}, "sites": [["La", "2c", 0.75, 0.25, 0], ["Ga", "4g", 0.25, 0.25, 0.161], ["Ga", "8m", 0.0186, 0.9814, 0.3422]], "relaxed_in": "r²SCAN", "starting_structure": "a calculated one from the Materials Project"}, "values": {"seebeck_coefficient_microvolt_per_K": null}, "ground_state": {"method": "r²SCAN", "program": "dft", "energy_above_hull_meV_per_atom": 15, "magnetic_order": "none"}, "notes_on_the_results": {"notes": ["The interpolation misses further points by about 14 meV, which is more than our check allows. So the figures are only a guide, and aren't counted as this crystal's values.", "The undoped crystal's own electrons and holes change the coefficient by 10 μV/K or more up to 10²¹ per cm³ at 300 K, up to 10²¹ at 600 K and up to 10²¹ at 900 K, and the second set's often at heavier doping and lower temperature too. Those values hang on the overlap, and on giving electrons and holes the same relaxation time. r²SCAN can close a real gap.", "The bands have an overlap of 1.42 eV, against an overlap of 1.40 eV without spin–orbit coupling. A narrow gap or an overlap can change much with the method, and these results with it. r²SCAN puts empty f bands too low and filled ones too high, so these results would be unreliable if the narrow f bands of La lay near a band edge, which this calculation doesn't tell.", "Within 0.3 eV of their bottom, the conduction bands have minima at a point near k = (0.03, 0, 0) (one valley). Here k is in the reciprocal axes of the conventional cell. Valleys with a barrier of under 15 meV between them count as one.", "BoltzTraP2 interpolated the bands from 641 k-points that symmetry leaves distinct, and misses further points in and around the overlap by about 14 meV.", "If the real crystal has a gap, even HSE06 may leave it too narrow or closed, since the structure was relaxed without one, which can move the bonds that set it.", "The undoped values hang on the overlap, and the coefficient above all on the assumption that electrons and holes have the same relaxation time. At 300 and 600 K the two sets disagree even in its sign, so the bands alone don't settle it.", "The highest power factor is sought among the dopings of 10¹⁷ to 10²¹ per cm³ that give the coefficient the carriers' own sign, and leave the Fermi level within 0.5 eV of the overlap. At 900 K it is still rising at one of those limits. At 300, 600 and 900 K its coefficient is under 100 μV/K in size, so the carriers' own conduction of heat would leave a poor thermoelectric.", "The remaining notes are on the crystal's structure and ground state.", "The crystal lies 15 meV per atom above another structure of this formula, one from our own calculations in space group C2/m."]}, "run_times": {"this_property": ["r²SCAN+SOC single point with band energies, 6 runs (14 atoms, 192 k-points): from 28 s (bands at 24 k-points) to 83 s (bands at 124 k-points) on 16 vCPUs (AMD EPYC), summing to 6.7 min.", "BoltzTraP2, band interpolation and Boltzmann transport (14 atoms, 20 bands, 641 irreducible k-points): 11 s on 4 vCPUs (AMD EPYC).", "BoltzTraP2, band interpolation and search for valleys (14 atoms, 20 bands, 641 irreducible k-points): 8 s on 4 vCPUs (AMD EPYC).", "Together these used 1.8 vCPU-hours."]}}